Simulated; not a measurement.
{"formula": "MgPdO3", "space_group": "R3c", "property": "Bader charges", "method": {"name": "r²SCAN, with Bader's analysis of the density", "program": "our DFT code", "known_error": "In our tests on over 100 crystals, our DFT code's and VASP's mean charges of an element differed by 0.01 e in the median, and by about 0.3 e at most, in perchlorates, where our DFT code's match a calculation with all the electrons."}, "notes": ["A Bader charge is not an oxidation state: in a salt it's usually smaller, and in an alloy it also counts how the atoms share the space.", "Our own script averages the atoms' charges, and gives any maximum of the density on a bond between two like atoms of a non-metal or metalloid to those atoms."], "caution": "The crystal's structure or ground state is in some doubt; see the notes after the results.", "values": {"mean_charges_e": {"Mg": 1.76, "Pd": 1.48, "O": -1.08}, "mean_basin_volumes_Å3": {"Mg": 4.5, "Pd": 11.3, "O": 12.0}}, "structure": {"cell": {"a": 5.121, "c": 13.665}, "sites": [["Mg", "6a", 0, 0, 0], ["Pd", "6a", 0, 0, 0.2026], ["O", "18b", 0.0372, 0.3626, 0.2724]], "relaxed_in": "r²SCAN", "starting_structure": "a calculated one from the Open Quantum Materials Database"}, "ground_state": {"method": "r²SCAN", "program": "our DFT code", "energy_above_hull_meV_per_atom": 33, "magnetic_order": "none"}, "notes_on_the_results": {"notes": ["The remaining notes are on the crystal's structure and ground state.", "In our tests on compounds of Rh, Ir, Pd, Pt or Au with oxygen or a halogen, so narrow a gap in r²SCAN was typically 45 to 65% narrower than HSE06's, which may itself be too wide."]}, "run_times": {"this_property": ["Our DFT code, r²SCAN single point with Bader charges (10 atoms, 432 k-points): 13 s on 4 vCPUs (AMD EPYC)."]}}